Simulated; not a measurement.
{"formula": "C6H6N10O10", "space_group": "P2_1/c", "property": "relaxed structure and formation energy", "method": {"name": "r²SCAN+rVV10", "program": "dft", "known_error": "On molecular and organic crystals with hydrogen in our tests, none with a Hubbard U, it put 14 formation energies 0.1 eV per atom below their measured enthalpies, and made volumes 5% too small, on average. Its competing phases and elements may have used any of our builds. Put on one zero, their energies agreed within 0.13 meV per atom in nine of ten, but about one magnetic run in fifty ended in another state."}, "notes": ["The hull is built from a list of measured and predicted phases of these elements, in the same method. Most of those were relaxed by a learned potential and then loosely by DFT, which in a few left the potential's cell as it was.", "The cohesive energy is relative to free atoms, and not to free molecules.", "An organic compound can lie far above the hull and still keep, since its bonds change only over high barriers.", "The groups are judged by their atoms' distances, and leave out bonds to metals.", "A label such as C1 counts that element's sites, in the structure's order.", "The formation energy is relative to graphite, H₂ molecules, O₂ molecules and N₂ molecules.", "Our list of phases has no other structure of this formula, so none was compared."], "caution": "Some of these results are doubtful; see the notes after them.", "values": {"formation_energy_eV_per_atom": -0.152, "energy_above_hull_meV_per_atom": 642, "cohesive_energy_eV_per_atom": 4.42, "band_gap_eV": 1.93, "gap_is_direct": false, "least_direct_gap_eV": 1.96, "density_g_per_cm3": 1.87, "volume_Å3_per_atom": 10.49, "magnetic_order": "none", "covalent_groups_of_non_metals_per_formula_unit": {"C6H2N10O8": 1, "H2O": 2}, "dimensions_of_bonding": 0, "is_polar": false, "nearest_neighbours_Å": {"H–O": 0.97, "H–N": 1.06, "O–N": 1.22, "N–N": 1.27, "C–N": 1.33, "C–C": 1.4}, "neighbours": {"C1 and C3": "2 N at 1.33 to 1.44 Å and 1 C at 1.40 Å", "C2": "2 C at 1.40 Å and 1 N at 1.43 Å", "H1": "1 N at 1.06 Å, facing 1 O at 1.56 Å (N–H···O 170°)", "H2": "1 O at 0.97 Å, facing 1 O at 2.12 Å (O–H···O 138°)", "H3": "1 O at 0.98 Å, facing 1 N at 1.85 Å (O–H···N 171°)", "O1, O2, O3 and O5": "1 N at 1.22 to 1.23 Å", "O4": "2 H at 0.97 and 0.98 Å (107° apart)", "N1 and N4": "1 N at 1.27 to 1.32 Å and 1 C at 1.33 to 1.37 Å (N–N–C 106 to 113°)", "N2 and N5": "2 O at 1.22 to 1.23 Å (125 to 126° apart) and 1 C at 1.43 to 1.44 Å", "N3": "1 H at 1.06 Å, 1 N at 1.32 Å and 1 C at 1.36 Å (N–N–C 112°)"}, "lowest_mixture_of_other_formulas": [{"formula": "C3H3O3N3", "space_group": "C2/c", "share_of_atoms": 0.333, "formation_energy_eV_per_atom": -0.711, "structure_is_from": "the Materials Project"}, {"formula": "CO2", "space_group": "Pa-3", "share_of_atoms": 0.25, "formation_energy_eV_per_atom": -1.384, "structure_is_from": "the Materials Project"}, {"formula": "N2", "space_group": "P4_2/mnm", "share_of_atoms": 0.208, "formation_energy_eV_per_atom": -0.047, "structure_is_from": "the Materials Project"}, {"formula": "NH4HCO3", "space_group": "Pccn", "share_of_atoms": 0.208, "formation_energy_eV_per_atom": -0.965, "structure_is_from": "the Materials Project"}], "energy_above_that_mixture_meV_per_atom": 642}, "measured": ["The calculation began from the structure of COD 4519321 (doi:10.1021/acsami.2c00154).", "Measured: volume 11.43 Å³/atom (298 K, diffraction)."], "structure": {"cell": {"a": 9.129, "b": 5.714, "c": 13.012, "beta": 98.43}, "sites": [["C", "4e", 0.1217, 0.2056, 0.0587], ["C", "4e", 0.1434, 0.0987, 0.6233], ["C", "4e", 0.294, 0.0473, 0.6283], ["H", "4e", 0.2852, 0.0077, 0.9883], ["H", "4e", 0.2733, 0.7049, 0.8872], ["H", "4e", 0.4404, 0.7367, 0.9331], ["O", "4e", 0.0732, 0.5546, 0.2694], ["O", "4e", 0.0907, 0.0287, 0.3689], ["O", "4e", 0.2985, 0.6867, 0.7007], ["O", "4e", 0.3392, 0.7246, 0.4435], ["O", "4e", 0.5072, 0.662, 0.171], ["N", "4e", 0.0084, 0.5901, 0.4729], ["N", "4e", 0.0347, -0.0036, 0.6783], ["N", "4e", 0.2559, 0.1535, 0.032], ["N", "4e", 0.3596, 0.198, 0.5721], ["N", "4e", 0.3736, 0.6562, 0.1706]], "relaxed_in": "r²SCAN+rVV10", "before_relaxation": {"source": "a measured one from the Crystallography Open Database", "space_group": "P2_1/c", "cell": {"a": 9.314, "b": 5.943, "c": 13.344, "beta": 97.85}, "sites": [["C", "4e", 0.1205, 0.1987, 0.0581], ["C", "4e", 0.1427, 0.1165, 0.6205], ["C", "4e", 0.2874, 0.0654, 0.6235], ["H", "4e", 0.27, 0.033, 0.997], ["H", "4e", 0.282, 0.716, 0.895], ["H", "4e", 0.418, 0.734, 0.925], ["O", "4e", 0.0723, 0.5301, 0.2637], ["O", "4e", 0.0866, 0.014, 0.3711], ["O", "4e", 0.2937, 0.7155, 0.6914], ["O", "4e", 0.3404, 0.7089, 0.4359], ["O", "4e", 0.4993, 0.626, 0.172], ["N", "4e", 0.0079, 0.5822, 0.4713], ["N", "4e", 0.0353, 0.0159, 0.6745], ["N", "4e", 0.2497, 0.1495, 0.0296], ["N", "4e", 0.3552, 0.2066, 0.5675], ["N", "4e", 0.3679, 0.6278, 0.1671]]}}, "notes_on_the_results": {"notes": ["DFT reaches this structure both by itself and after a learned potential has taken the relaxation's first steps. No distortion of lower symmetry was looked for, except any that an order of spins or orbitals brings, so the crystal may be unstable against one.", "Its volume ends 8% smaller than in the measured structure from which it began. The calculation leaves out thermal and zero-point expansion.", "The strongest bonds, judged by their lengths, form separate C₆H₂O₈N₁₀ and H₂O groups, and the shortest contact between those is H–O at 1.56 Å. Between atoms other than H it is O–N at 2.61 Å.", "No moments survive from a start with parallel spins.", "The band gap is indirect, from the zone-boundary point k = (0.5, 0, 0) to the zone-boundary point k = (0.5, 0.5, −0.5). The least direct gap lies at a point near k = (0.49, 0.46, −0.02). Here k is in the reciprocal axes of the conventional cell.", "In our tests on crystals of molecules, so narrow a gap in r²SCAN+rVV10 was typically 25 to 40% narrower than HSE06's, which may itself be too narrow."]}, "run_times": {"relaxation_and_ground_state": ["The learned potential PET-MAD, first guess at the structure, which DFT may not use (64 atoms): 36 s on 4 vCPUs (Intel Xeon).", "r²SCAN+rVV10 single point, 2 runs (64 atoms, 18 k-points, spin-polarised): 12 to 24 s each on 16 vCPUs.", "r²SCAN+rVV10 relaxation, 4 runs (64 atoms): from 14 s (12 k-points, 10 steps) to 31 s (18 k-points, 15 steps) on 16 vCPUs, summing to 92 s.", "r²SCAN+rVV10 single point with band energies, 4 runs (64 atoms, 18 k-points): from 9 s (bands at 15 k-points) to 34 s (bands at 44 k-points) on 16 vCPUs, summing to 73 s.", "Together these used 56 vCPU-minutes."]}}